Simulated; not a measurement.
{"formula": "Na7Al3O8", "space_group": "P-1", "property": "relaxed structure and formation energy", "method": {"name": "r²SCAN", "program": "dft", "known_error": "On oxides and halides in our tests, it missed measured formation enthalpies by 0.07 eV per atom and volumes by 1% on average. Its competing phases and elements may have used any of our builds. Put on one zero, their energies agreed within 0.13 meV per atom in nine of ten, but about one magnetic run in fifty ended in another state."}, "notes": ["A learned potential took the relaxation's first steps, and DFT finished it. No distortion of lower symmetry was looked for, except any that an order of spins or orbitals brings, so the crystal may be unstable against one.", "The hull is built from a list of measured and predicted phases of these elements, in the same method. Most of those were relaxed by a learned potential and then loosely by DFT, which in a few left the potential's cell as it was.", "A label such as Na1 counts that element's sites, in the structure's order.", "The formation energy is relative to bcc Na, fcc Al and O₂ molecules.", "Our list of phases has no other structure of this formula, so none was compared.", "The gap in r²SCAN is typically 20 to 30% too narrow, by our tests."], "structure": {"cell": {"a": 5.837, "b": 7.928, "c": 11.265, "alpha": 69.42, "beta": 89.61, "gamma": 70.98}, "sites": [["Na", "2i", 0.0268, 0.209, 0.2285], ["Na", "2i", 0.0507, 0.1925, 0.7387], ["Na", "2i", 0.1264, 0.5879, 0.0564], ["Na", "2i", 0.16, 0.5978, 0.5498], ["Na", "2i", 0.2243, 0.0187, 0.0507], ["Na", "2i", 0.2436, 0.9898, 0.5561], ["Na", "2i", 0.3504, 0.4002, 0.8318], ["Al", "2i", 0.3337, 0.404, 0.3418], ["Al", "2i", 0.4324, 0.8004, 0.3633], ["Al", "2i", 0.4576, 0.8247, 0.8551], ["O", "2i", 0.0345, 0.4901, 0.2694], ["O", "2i", 0.14, 0.9072, 0.3947], ["O", "2i", 0.1774, 0.8671, 0.9179], ["O", "2i", 0.279, 0.3011, 0.0353], ["O", "2i", 0.3433, 0.2652, 0.5063], ["O", "2i", 0.4321, 0.5939, 0.3374], ["O", "2i", 0.4496, 0.7181, 0.7389], ["O", "2i", 0.477, 0.0596, 0.7749]], "relaxed_in": "r²SCAN", "before_relaxation": {"source": "a measured one from the Crystallography Open Database", "space_group": "P-1", "cell": {"a": 5.851, "b": 7.972, "c": 11.272, "alpha": 69.43, "beta": 89.71, "gamma": 71.01}, "sites": [["Na", "2i", 0.0286, 0.2078, 0.2292], ["Na", "2i", 0.0534, 0.1926, 0.7377], ["Na", "2i", 0.1281, 0.5875, 0.0559], ["Na", "2i", 0.1592, 0.5981, 0.5516], ["Na", "2i", 0.2228, 0.017, 0.0524], ["Na", "2i", 0.2446, 0.9907, 0.5565], ["Na", "2i", 0.3483, 0.4001, 0.8326], ["Al", "2i", 0.3347, 0.4061, 0.3406], ["Al", "2i", 0.4308, 0.7996, 0.3643], ["Al", "2i", 0.4585, 0.8249, 0.8543], ["O", "2i", 0.0366, 0.4898, 0.2698], ["O", "2i", 0.1402, 0.9047, 0.3958], ["O", "2i", 0.1812, 0.8668, 0.9175], ["O", "2i", 0.2801, 0.2996, 0.0357], ["O", "2i", 0.3474, 0.2678, 0.5046], ["O", "2i", 0.4311, 0.5974, 0.3341], ["O", "2i", 0.4515, 0.7157, 0.7399], ["O", "2i", 0.4792, 0.0567, 0.7715]]}}, "values": {"formation_energy_eV_per_atom": -2.373, "energy_above_hull_meV_per_atom": 0, "cohesive_energy_eV_per_atom": 4.65, "band_gap_eV": 3.54, "gap_is_direct": false, "least_direct_gap_eV": 3.56, "density_g_per_cm3": 2.68, "volume_Å3_per_atom": 12.72, "magnetic_order": "none", "dimensions_of_bonding": 3, "is_polar": false, "nearest_neighbours_Å": {"Al–O": 1.74, "Na–O": 2.23}, "neighbours": {"Na1": "6 O at 2.35 to 2.99 Å and 3 Na (1 at 2.93, 1 at 3.00 and 1 at 3.03 Å) [1 more O at 3.34 Å]", "Na2": "6 O (5 at 2.34 to 2.73 and 1 at 3.10 Å), 3 Al (1 at 2.95, 1 at 3.03 and 1 at 3.07 Å) and 1 Na at 3.03 Å [2 more O at 3.72 to 3.80 Å]", "Na3 and Na5": "4 O at 2.25 to 2.40 Å [NaO₄, with angles of 73 to 138°; more O from 3.09 Å]", "Na4": "6 O at 2.33 to 2.87 Å [1 more O at 3.29 Å]", "Na6": "5 O (4 at 2.26 to 2.36 and 1 at 2.86 Å) [1 more O at 3.12 Å]", "Na7": "5 O (3 at 2.23 to 2.28 and 2 at 2.62 to 2.86 Å)", "Al1, Al2 and Al3": "4 O at 1.74 to 1.80 Å [AlO₄ tetrahedron, angles 103 to 117°]", "O1, O2 and O3": "1 Al at 1.74 to 1.76 Å and 5 Na at 2.26 to 2.53 Å", "O4": "1 Al at 1.74 Å and 5 Na (4 at 2.23 to 2.34 and 1 at 2.64 Å)", "O5": "2 Al at 1.78 and 1.79 Å (129° apart) and 5 Na (1 at 2.32 and 4 at 2.72 to 3.10 Å)", "O6 and O8": "2 Al at 1.76 to 1.80 Å (143 to 158° apart) and 4 Na (2 at 2.28 to 2.43 and 2 at 2.73 to 2.99 Å)", "O7": "2 Al at 1.78 and 1.80 Å (136° apart) and 3 Na (1 at 2.36, 1 at 2.62 and 1 at 2.70 Å)"}, "shortest_distances_of_other_pairs_Å": {"Na–Na": 2.89, "Na–Al": 2.93, "Al–Al": 3.22}, "lowest_mixture_of_other_formulas": [{"formula": "Na17Al5O16", "space_group": "Cm", "share_of_atoms": 0.704, "formation_energy_eV_per_atom": -2.174, "structure_is_from": "the Materials Project"}, {"formula": "NaAlO2", "space_group": "Pna2_1", "share_of_atoms": 0.296, "formation_energy_eV_per_atom": -2.814, "structure_is_from": "the Materials Project"}], "energy_above_that_mixture_meV_per_atom": -9}, "measured": ["Measured at an unlisted temperature: a = 5.851 Å, b = 7.972 Å, c = 11.272 Å, α = 69.43°, β = 89.71° and γ = 71.01° (Journal of the Chemical Society. Chemical Communications, page 379, 1981; COD 7117898). The relaxed volume is 0.9% smaller. In the measured cell, the relaxed fractional coordinates put every atom within 0.06 Å of its measured place.", "Measured: volume 12.83 Å³/atom (diffraction)."], "notes_on_the_results": {"notes": ["Through its 4 to 6 O, each Na shares a face with 0 to 1 Na, edges with 2 to 5 Na and 0 to 4 Al, and corners with 6 to 11 Na (Na–O–Na 76 to 178°) and 1 to 4 Al. Through its 4 O, Al1 shares edges with 5 Na, and corners with 7 Na and 3 Al (Al–O–Al 129 to 158°). Through its 4 O, Al2 shares edges with 7 Na, and corners with 4 Na and 3 Al (Al–O–Al 129 to 158°). Through its 4 O, Al3 shares edges with 4 Na, and corners with 9 Na and 2 Al (Al–O–Al 136 to 143°).", "The relaxed crystal is itself among the listed phases, one from the Materials Project, and the Materials Project or the COD lists a sample in its space group.", "No moments survive from a start with parallel spins.", "The band gap is indirect, from the zone-boundary point k = (0, 0.5, 0) to Γ. The least direct gap lies at Γ. Here k is in the reciprocal axes of the conventional cell."]}, "run_times": {"relaxation_and_ground_state": ["The learned potential PET-MAD, first guess at the structure, which DFT may not use (36 atoms): 13 s on 4 vCPUs (Intel Xeon).", "r²SCAN single point, 2 runs (36 atoms): 15 s (24 k-points, spin-polarised) and 18 s (100 k-points) on 16 vCPUs (AMD EPYC).", "r²SCAN relaxation (36 atoms, 24 k-points, 4 steps): 10 s on 16 vCPUs (AMD EPYC).", "r²SCAN single point with band energies, 2 runs (36 atoms, 24 k-points): 20 s (bands at 59 k-points) and 26 s (bands at 109 k-points) on 16 vCPUs (AMD EPYC).", "Together these used 25 vCPU-minutes."]}}